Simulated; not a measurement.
{"formula": "SrSiP2", "space_group": "I-42d", "property": "spin–orbit splittings at the band edges", "method": {"name": "r²SCAN with spin–orbit coupling", "program": "dft", "known_error": "In our tests on 11 semiconductors with no atom heavier than tellurium, r²SCAN's split-off energies were typically 5% under the measured ones (in Carrier and Wei, arXiv:cond-mat/0403409), while its gaps are usually too narrow, and its spin splittings have had only one test against measurement (Sakano et al., arXiv:1205.3005)."}, "notes": ["The bands, and so the gap, were made self-consistent with spin–orbit coupling, with no atom moved.", "The remaining notes are on the crystal's structure and ground state.", "The gap in r²SCAN is typically 20 to 30% too narrow, by our tests."], "values": {"r²SCAN_gap_without_the_coupling_eV": 1.51, "r²SCAN_gap_with_the_coupling_eV": 1.5, "valence_top_at": "Γ", "conduction_bottom_at": "Γ", "valence_spin_splitting_meV": 0, "valence_spin_splitting_coefficient_α_eV_Å": "under 0.05", "conduction_spin_splitting_meV": 0, "conduction_spin_splitting_coefficient_α_eV_Å": "under 0.05"}, "structure": {"cell": {"a": 6.85, "c": 7.84}, "sites": [["Sr", "4a", 0, 0, 0], ["Si", "4b", 0, 0, 0.5], ["P", "8d", 0.3424, 0.25, 0.125]], "relaxed_in": "r²SCAN", "starting_structure": "a calculated one from the Alexandria database"}, "ground_state": {"method": "r²SCAN", "program": "dft", "energy_above_hull_meV_per_atom": 15, "magnetic_order": "none"}, "notes_on_the_results": {"notes": ["Without the coupling, neither edge is a threefold level that lies clear of the other bands, so no split-off energy is given.", "Spins at the valence edge: the band's two branches lie within 1 meV of each other. Near Γ they have no splitting that is linear in k, or one with a coefficient under 0.05 eV Å. The fit gives about 0.030, which is too small to be resolved here.", "Spins at the conduction edge: the band's two branches lie within 1 meV of each other. Near Γ they have no splitting that is linear in k, or one with a coefficient under 0.05 eV Å. The fit gives about 0.007, which is too small to be resolved here.", "The remaining notes are on the crystal's structure and ground state.", "The crystal lies 15 meV per atom above another structure of this formula, one from Alexandria in space group C2/c."]}, "run_times": {"this_property": ["r²SCAN+SOC single point with band energies (8 atoms, 75 k-points, with a search for the band edges over many further k-points): 14 s on 16 vCPUs (AMD EPYC)."]}}